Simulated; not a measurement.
{"material": "amorphous SiO₂/largely crystalline HfO₂ with an oxide layer of 75% Ge and 25% Be", "family": "dipole layers between amorphous silica and largely crystalline hafnia", "design": {"dopant": "Ge", "codopant": "Be", "share": 25}, "added_cations_1e14_per_cm2": {"Be": 1.81, "Ge": 5.44}, "method": "Learned potentials made this structure. NEP89 quenched the two films, and PET-MAD relaxed them, and then, with every mass set to 25 u, melted the middle of the stack at 5000 K, held it at 3200 K for 4.5 ps, cooled it to 1400 K in 9 ps and then to 100 K, and relaxed it. r²SCAN at 500 eV (PAW, Γ point, dipole correction) then relaxed it for up to 12 steps, towards 0.12 eV/Å. Atoms tagged 0 stayed where the potentials put them, and those tagged 2 moved as one body. The undoped stacks' and crystalline oxides' values were calculated beforehand in the DFT code, with the same PAW files. A threshold shift is the vacuum step of a blank, which is the same stack with a layer of HfO₂, less this stack's.", "check_against_measurements": "This method missed its check: for six elements, differences between mean shifts were 0.32 V off, where 0.25 was allowed and predicting no change gives 0.44. That supports a large change's direction, and not its size. The other quantities are unchecked. No measured shift was compared for Be. No measured shift was compared for Ge.", "limits": "There is no silicon channel, gate metal or fixed charge, and the layer was put at the interface by hand. The potentials have no explicit long-range electrostatics. PET-MAD's energies favour large dipoles more than r²SCAN's do, so it probably exaggerates differences between layers. The slab's free faces can set its gap. The melt's height is fixed by an assumed volume for each oxide, which the added thickness mostly repeats.", "note": "This is one small glass. Its step scatters from glass to glass by 0.6 to 1.2 V, depending on the layer, so only the mean of many is a prediction. A state's shares are as the DFT code divides it among the atoms, and another division would give other shares.", "zero_of_the_shifts": "The blank only adds HfO₂ to HfO₂, which should shift nothing, yet its vacuum step lies 0.26 ± 0.05 V from that of the stack with no layer, for an unknown cause. So the zero of these shifts is unsure by about that much, and those from the blank were mostly more negative than the measured ones. This layer's mean shift is negative from the blank and positive from the stack with no layer, so the calculation doesn't show which way it moves a threshold.", "threshold_shift_of_all_cells_V": {"mean": -0.013, "standard_error": 0.083, "cells": 125, "mean_from_the_stack_with_no_layer": 0.26}, "r2SCAN": {"vacuum_step_hafnia_less_silica_eV": -0.54, "slab_gap_eV": 3.54, "highest_filled_state_shares": {"Si": 0.0, "O": 0.96, "Hf": 0.04, "Ge": 0.0, "Be": 0.0}, "lowest_empty_state_shares": {"Si": 0.07, "O": 0.58, "Hf": 0.1, "Ge": 0.25, "Be": 0.0}, "threshold_shift_V": -1.601, "largest_force_left_eV_per_angstrom": 0.111, "dopants": {"Be": {"effective_coordination_number": 3.67, "oxygen_bond_angstrom": 1.645, "share_of_its_oxygens_on_Si": 0.14, "share_of_its_oxygens_on_Hf": 1.0}, "Ge": {"effective_coordination_number": 3.97, "oxygen_bond_angstrom": 1.748, "share_of_its_oxygens_on_Si": 0.52, "share_of_its_oxygens_on_Hf": 0.43}}, "Si_O_Si_bridges": 39, "oxygens_on_one_Si": 18, "O_O_bonds": 0}, "structure_from_the_learned_potentials": {"cell_angstrom": [10.5, 10.5, 29.0], "elements": "Si Si O O O Si O Si Si O O Si O O Si O O O O O O Si O O Si Si Si Si O O O Si O O O O Si O Si O O O O O Si O O O Si O O Si O Si O O Si O O O Si O Si O O O O O Si O Si O Hf O Hf O O O O O O O O O Hf Hf Hf Hf O O O O O O O Hf Hf Hf O O O O O Hf Hf O O O O Hf O Hf O O O Hf O Hf Hf O Hf O O Hf O O O O Hf Hf Hf O Hf O O O O O Hf O Hf O O O O O O O Ge Ge O O Ge O O O Be O O Ge O Be O Ge O Ge", "tags": "1101001110111000010010110100001001100010000000110111110001011111001110111111111111212121212221121122212222212222121221221212122121211121211112221111111111111111111111", "positions_angstrom": [[9.606, 7.795, 14.522], [5.665, 7.478, 9.633], [6.332, 1.3, 5.312], [2.106, 6.053, 12.669], [5.314, 8.679, 8.52], [4.929, 1.329, 6.166], [10.078, 9.656, 11.0], [8.086, 3.656, 10.688], [0.747, 10.417, 11.775], [9.841, 3.925, 7.039], [3.088, 6.45, 15.15], [7.302, 1.155, 12.097], [9.522, 3.108, 11.142], [1.359, 10.039, 5.559], [8.41, 9.022, 7.506], [3.289, 8.158, 5.739], [5.456, 6.79, 6.535], [9.19, 6.513, 13.613], [3.045, 9.826, 7.752], [9.927, 9.384, 7.077], [4.484, 6.476, 10.091], [8.284, 3.799, 7.501], [1.482, 3.742, 11.54], [7.07, 2.48, 11.172], [10.483, 0.13, 6.204], [9.408, 0.15, 13.925], [7.74, 1.018, 6.086], [6.879, 6.454, 7.23], [4.402, 2.863, 6.246], [0.426, 1.409, 7.074], [0.969, 1.31, 11.033], [3.821, 6.833, 6.518], [3.861, 0.31, 5.476], [4.474, 9.534, 12.624], [3.486, 1.403, 12.42], [8.003, 7.577, 6.901], [0.567, 2.962, 7.465], [3.082, 6.84, 7.996], [0.507, 2.78, 10.667], [7.867, 2.301, 7.073], [8.279, 9.181, 9.098], [9.19, 0.723, 5.333], [6.716, 6.516, 8.849], [3.444, 5.372, 5.892], [4.472, 10.071, 8.525], [1.948, 3.514, 6.891], [6.14, 0.988, 13.181], [4.204, 0.027, 10.1], [2.856, 9.693, 6.121], [0.673, 8.133, 14.625], [4.647, 6.48, 12.979], [3.404, 5.786, 9.141], [6.018, 8.1, 11.085], [3.641, 2.357, 16.616], [8.104, 3.951, 9.093], [0.556, 2.949, 9.084], [3.469, 4.04, 6.841], [0.438, 0.078, 13.367], [7.447, 10.14, 6.868], [8.864, 9.118, 13.886], [3.349, 5.79, 13.69], [2.174, 9.686, 11.585], [1.416, 5.357, 11.403], [10.431, 5.89, 11.144], [3.98, 4.497, 8.346], [5.157, 0.792, 7.699], [2.084, 5.596, 9.973], [7.477, 10.326, 11.182], [3.585, 10.48, 11.601], [7.414, 4.981, 6.805], [8.559, 9.236, 10.672], [8.413, 7.764, 11.282], [7.235, 6.233, 19.716], [5.792, 0.254, 19.345], [7.262, 1.537, 19.631], [3.288, 5.429, 18.542], [5.526, 5.386, 19.5], [8.964, 5.315, 19.348], [2.71, 1.22, 17.284], [6.973, 2.725, 15.525], [4.662, 2.509, 17.894], [8.765, 4.512, 16.941], [2.404, 9.549, 23.679], [5.94, 7.885, 20.033], [2.402, 2.865, 22.154], [2.148, 5.485, 16.784], [5.901, 8.114, 22.159], [9.715, 6.534, 17.879], [4.152, 6.711, 21.673], [5.955, 2.913, 20.063], [9.403, 9.546, 23.684], [7.652, 9.233, 21.867], [2.401, 1.489, 23.626], [10.011, 8.023, 19.219], [3.736, 4.189, 13.577], [4.154, 0.2, 23.251], [1.97, 8.777, 15.927], [6.701, 7.262, 16.128], [2.402, 6.74, 23.629], [0.652, 9.233, 21.864], [0.655, 6.712, 21.672], [6.466, 0.047, 16.115], [0.652, 3.983, 21.861], [5.902, 2.866, 22.154], [7.653, 0.199, 23.252], [2.4, 4.298, 23.68], [7.65, 6.713, 21.673], [6.847, 5.529, 15.243], [4.151, 1.462, 21.67], [7.653, 5.449, 23.252], [0.655, 1.461, 21.668], [9.402, 2.865, 22.153], [7.636, 7.032, 17.932], [5.904, 4.294, 23.683], [0.483, 1.691, 18.768], [4.152, 5.449, 23.255], [7.654, 1.461, 21.669], [5.204, 10.422, 14.574], [0.653, 5.449, 23.251], [9.403, 6.736, 23.627], [9.841, 3.356, 18.351], [4.153, 3.983, 21.866], [2.502, 7.784, 20.03], [9.402, 8.115, 22.158], [9.01, 2.699, 20.059], [4.155, 9.236, 21.862], [9.402, 1.485, 23.622], [0.788, 5.079, 15.353], [2.403, 8.116, 22.157], [4.174, 3.852, 19.438], [0.653, 0.2, 23.25], [2.602, 2.694, 20.01], [3.846, 0.464, 18.966], [1.404, 7.392, 17.365], [5.902, 9.543, 23.688], [9.171, 0.689, 15.428], [9.403, 4.296, 23.681], [3.5, 9.654, 15.144], [4.277, 7.267, 19.073], [2.97, 3.744, 16.317], [1.287, 8.925, 18.976], [5.903, 1.483, 23.621], [7.653, 3.983, 21.864], [5.9, 6.734, 23.629], [4.118, 1.839, 15.086], [0.603, 4.957, 18.058], [2.094, 0.076, 19.903], [5.09, 7.248, 17.186], [3.119, 2.575, 13.693], [7.707, 1.28, 16.197], [8.971, 7.481, 15.989], [3.5, 9.176, 18.194], [8.945, 6.269, 11.917], [1.427, 2.523, 14.061], [0.947, 10.0, 17.133], [7.779, 5.031, 11.525], [1.296, 1.453, 20.052], [9.22, 3.651, 14.313], [8.697, 1.182, 12.921], [0.31, 3.45, 15.084], [8.168, 1.748, 17.818], [1.027, 1.187, 17.364], [6.106, 8.441, 14.269], [7.954, 4.189, 15.436], [0.258, 2.49, 16.558], [5.37, 7.998, 12.698]]}, "structure_after_r2SCAN": {"cell_angstrom": [10.5, 10.5, 29.0], "elements": "Si Si O O O Si O Si Si O O Si O O Si O O O O O O Si O O Si Si Si Si O O O Si O O O O Si O Si O O O O O Si O O O Si O O Si O Si O O Si O O O Si O Si O O O O O Si O Si O Hf O Hf O O O O O O O O O Hf Hf Hf Hf O O O O O O O Hf Hf Hf O O O O O Hf Hf O O O O Hf O Hf O O O Hf O Hf Hf O Hf O O Hf O O O O Hf Hf Hf O Hf O O O O O Hf O Hf O O O O O O O Ge Ge O O Ge O O O Be O O Ge O Be O Ge O Ge", "tags": "1101001110111000010010110100001001100010000000110111110001011111001110111111111111212121212221121122212222212222121221221212122121211121211112221111111111111111111111", "positions_angstrom": [[9.648, 7.715, 14.456], [5.666, 7.475, 9.627], [6.332, 1.3, 5.312], [2.049, 5.992, 12.668], [5.314, 8.679, 8.52], [4.929, 1.329, 6.166], [10.109, 9.534, 10.991], [8.074, 3.586, 10.677], [0.765, 10.348, 11.735], [9.841, 3.925, 7.039], [3.064, 6.439, 15.131], [7.31, 1.083, 12.081], [9.508, 3.03, 11.126], [1.359, 10.039, 5.559], [8.41, 9.022, 7.506], [3.289, 8.158, 5.739], [5.456, 6.79, 6.535], [9.224, 6.428, 13.556], [3.045, 9.826, 7.752], [9.927, 9.384, 7.077], [4.481, 6.479, 10.083], [8.284, 3.799, 7.501], [1.482, 3.677, 11.52], [7.07, 2.39, 11.127], [10.483, 0.13, 6.204], [9.427, 0.054, 13.877], [7.74, 1.018, 6.086], [6.879, 6.454, 7.23], [4.402, 2.863, 6.246], [0.426, 1.409, 7.074], [0.937, 1.235, 10.968], [3.821, 6.833, 6.518], [3.861, 0.31, 5.476], [4.484, 9.49, 12.589], [3.505, 1.399, 12.343], [8.003, 7.577, 6.901], [0.567, 2.962, 7.465], [3.082, 6.84, 7.996], [0.497, 2.723, 10.657], [7.867, 2.301, 7.073], [8.279, 9.181, 9.098], [9.19, 0.723, 5.333], [6.716, 6.516, 8.849], [3.444, 5.372, 5.892], [4.472, 10.071, 8.525], [1.948, 3.514, 6.891], [6.128, 0.919, 13.135], [4.221, 0.03, 10.083], [2.856, 9.693, 6.121], [0.71, 8.059, 14.55], [4.586, 6.452, 12.938], [3.401, 5.783, 9.142], [6.038, 8.063, 11.082], [3.71, 2.214, 16.558], [8.104, 3.951, 9.093], [0.556, 2.949, 9.084], [3.469, 4.04, 6.841], [0.453, 0.017, 13.319], [7.447, 10.14, 6.868], [8.893, 9.017, 13.79], [3.309, 5.752, 13.672], [2.204, 9.648, 11.542], [1.398, 5.29, 11.387], [10.407, 5.78, 11.085], [3.98, 4.497, 8.346], [5.157, 0.792, 7.699], [2.094, 5.568, 9.979], [7.51, 10.24, 11.2], [3.606, 10.455, 11.582], [7.414, 4.981, 6.805], [8.579, 9.153, 10.668], [8.42, 7.649, 11.18], [7.341, 6.024, 19.632], [5.887, 0.064, 19.219], [7.37, 1.311, 19.556], [3.387, 5.235, 18.505], [5.646, 5.172, 19.395], [9.057, 5.097, 19.242], [2.795, 1.06, 17.211], [7.044, 2.627, 15.454], [4.763, 2.353, 17.798], [8.886, 4.389, 16.832], [2.521, 9.322, 23.589], [6.054, 7.676, 19.943], [2.519, 2.638, 22.064], [2.227, 5.325, 16.782], [6.018, 7.887, 22.069], [9.798, 6.354, 17.787], [4.269, 6.483, 21.583], [6.074, 2.694, 19.977], [9.52, 9.318, 23.594], [7.768, 9.005, 21.776], [2.518, 1.262, 23.536], [10.065, 7.827, 19.18], [3.732, 4.161, 13.569], [4.271, -0.028, 23.161], [2.067, 8.574, 15.856], [6.781, 7.125, 16.08], [2.519, 6.512, 23.539], [0.769, 9.005, 21.773], [0.772, 6.484, 21.582], [6.486, -0.037, 16.076], [0.769, 3.755, 21.771], [6.019, 2.638, 22.064], [7.77, -0.029, 23.162], [2.517, 4.07, 23.59], [7.768, 6.485, 21.583], [6.933, 5.421, 15.142], [4.268, 1.234, 21.58], [7.77, 5.222, 23.162], [0.772, 1.233, 21.578], [9.519, 2.638, 22.063], [7.726, 6.841, 17.852], [6.02, 4.066, 23.593], [0.578, 1.506, 18.687], [4.269, 5.222, 23.164], [7.77, 1.234, 21.579], [5.234, 10.334, 14.539], [0.77, 5.221, 23.161], [9.52, 6.508, 23.536], [9.916, 3.171, 18.281], [4.27, 3.756, 21.776], [2.599, 7.593, 19.945], [9.519, 7.888, 22.068], [9.118, 2.485, 19.983], [4.272, 9.008, 21.772], [9.519, 1.258, 23.532], [0.887, 4.949, 15.309], [2.52, 7.888, 22.066], [4.294, 3.644, 19.374], [0.77, -0.028, 23.16], [2.724, 2.459, 19.913], [3.934, 0.268, 18.882], [1.441, 7.217, 17.323], [6.019, 9.316, 23.598], [9.196, 0.52, 15.402], [9.52, 4.068, 23.591], [3.528, 9.56, 15.075], [4.376, 7.069, 19.021], [3.03, 3.596, 16.254], [1.351, 8.733, 18.92], [6.02, 1.256, 23.531], [7.77, 3.756, 21.774], [6.016, 6.507, 23.539], [4.173, 1.738, 15.01], [0.699, 4.774, 17.992], [2.186, -0.13, 19.824], [5.167, 7.053, 17.116], [3.167, 2.525, 13.663], [7.745, 1.176, 16.133], [9.032, 7.389, 15.923], [3.583, 8.975, 18.105], [8.937, 6.179, 11.874], [1.482, 2.411, 14.0], [1.046, 9.811, 17.072], [7.757, 4.943, 11.533], [1.405, 1.254, 19.963], [9.307, 3.548, 14.23], [8.689, 1.118, 12.927], [0.376, 3.328, 15.037], [8.241, 1.636, 17.742], [1.109, 0.991, 17.288], [6.132, 8.35, 14.23], [8.037, 4.082, 15.345], [0.324, 2.321, 16.476], [5.363, 7.944, 12.678]]}, "run_times": ["melt and quench of 2 cells with the learned potential PET-MAD, 64 runs (166 atoms): 2,776 to 7,722 s each on 4 vCPUs (AMD EPYC, Intel Xeon).", "r²SCAN relaxation, 128 runs (166 atoms): 108 to 814 s each on 16 vCPUs (AMD EPYC, Intel Xeon).", "HSE06 single point, 4 runs (166 atoms): 473 to 689 s each on 16 vCPUs (AMD EPYC)."]}